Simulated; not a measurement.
{"material": "A free film of cubic (fluorite, Fm-3m) CeO2 with (100) faces, 6 layers of cations thick, at its crystal's own lattice, with 1 × (3 O replaced by 2 N) on each face of the cell", "series": ["A free film of cubic (fluorite, Fm-3m) CeO2 with (100) faces, 6 layers of cations thick, at its crystal's own lattice, with both faces ended alike. What changes is the ending."], "method": "Plane-wave PAW DFT in VASP 6.6.1, with static nuclei and a 600 eV cutoff, on a neutral periodic film of Ce12O18N4 with 14 Å of vacuum and a dipole correction. It was cut from the crystal's r²SCAN+rVV10 structure (indexed on a cell of 5.427, 5.427 and 5.427 Å at 90.0°, 90.0° and 90.0°), with a face of 5.427 × 5.427 Å at 90.0°. Energies are on a 2×2 k-mesh that is shifted off Γ. Levels are on a 2×2 one with Γ, which can miss a band's edge, and so are HSE06's energies, as differences from r²SCAN+rVV10's. One-shot HSE06 is HSE06's energy and levels on r²SCAN+rVV10's orbitals, without self-consistency. There is no vibrational energy, substrate or electrode. The learned potential PET-MAD, with an electrostatic term of ours, relaxed 492 arrangements of a face on 1 cut of the crystal, with the inside held, and then 48 whole films. With its steps, r²SCAN+rVV10 relaxed 3 structures, and this is the lowest that keeps the phase. The others ended +0.06 and +0.07 eV from it. No larger cell was searched, and no other phase unless the film fell into it. Every atom was free, with no symmetry. The other functionals' values are single points on that structure and on its crystal's. By our own marks, a film keeps its phase if at most a twentieth of its middle layers' bonds break, as few are new, and as vectors they lie within 0.35 Å of the crystal's on average. A bond that moves by over 1.2 Å counts as broken.", "known_errors": ["We have no measured energy for this sort of ending.", "The crystals' ionisation energies in HSE06, one-shot or self-consistent, against 9 from photoemission on oxides and GaN: 7% off on average (our mark is 10%), and 3 are too large in size; the changes between them are 71% off (mark 50%), and 24 of 27 go the right way. This missed our marks.", "A search with twice the effort, from another seed, found a lower form, by over 0.02 J/m², in 3 of 34 films with an ending or moved ions that keep their phase. The largest gain was 0.09 J/m², or 8% of their mean surface energy.", "The records give the forms so found, but a film with no such start may have missed as much.", "In PBEsol, Quantum ESPRESSO's energies for each area differ from VASP's by 1.1% on average, in 82 of our bare films.", "On average over the 20 of our bare CeO2 films that had both, one-shot HSE06 differs from self-consistent HSE06 by 1.1% in the energy for each area, -0.05 eV (-0.7%) in the ionisation energy and +1.02 eV (+32.1%) in the gap."], "thickness_at_the_crystal's_density_nm": 1.63, "r²SCAN+rVV10_phase": "Of the 48 bonds that its middle has as cut, it has broken 0, and it has made 0 new. As vectors they lie 0.04 Å from the crystal's. The coordination there is 8.0. So it keeps its phase.", "energies": {"about": "The film's energy over that of its crystal and the gases, for the area of its two faces, so it's their mean. The cell takes up 4 NH3 and gives off 6 H2O, as free molecules at 0 K.", "surface_energy_J_per_m2": {"r²SCAN+rVV10": 4.696, "r²SCAN": 4.424, "PBEsol": 4.069, "LDA": 4.468, "one-shot HSE06": 4.08, "HSE06": 4.116, "spread_as_percent_of_the_main_value": 13}, "the_compound's_usual_phase": "cubic (fluorite, Fm-3m)", "the_film's_energy_over_that_phase's_crystal_and_the_gases_meV_per_cation": {"r²SCAN+rVV10": 1438.6, "r²SCAN": 1355.3, "PBEsol": 1246.5, "LDA": 1368.9, "one-shot HSE06": 1249.9, "HSE06": 1261.0}, "coverage": "3.40 × (3 O replaced by 2 N) per nm²", "energy_of_the_change_from_the_bare_film_eV": {"for": "each (3 O replaced by 2 N)", "r²SCAN+rVV10": 5.104, "r²SCAN": 5.056, "PBEsol": 4.467, "LDA": 4.697, "one-shot HSE06": 4.724, "HSE06": 4.749, "methods_agree_on_the_sign": "yes"}}, "r²SCAN+rVV10_stress": {"about": "The film's stress beyond its crystal's, as the mean of its two faces. It's positive where a face would shrink, and x is along the cell's first axis.", "surface_stress_N_per_m": {"xx": -3.12, "yy": -2.55, "xy": 0.0}}, "levels_eV": {"the_top's_vacuum_over_the_bottom's": {"r²SCAN+rVV10": 0.0, "r²SCAN": 0.0, "PBEsol": 0.0, "LDA": 0.0, "HSE06": 0.0}, "about_the_edges": "Against the vacuum beside each face. The film's own edges are its last filled and first empty levels, wherever in the film they lie. The crystal's edges are those of the bulk, placed by the mean potential at the middle layers' cations, so they leave out surface states and confinement.", "the_film's_own_edges": {"r²SCAN+rVV10": {"top": {"ionisation_energy": 4.9, "electron_affinity": 3.36}, "bottom": {"ionisation_energy": 4.9, "electron_affinity": 3.35}, "gap": 1.54}, "one-shot HSE06": {"top": {"ionisation_energy": 5.06, "electron_affinity": 1.66}, "bottom": {"ionisation_energy": 5.05, "electron_affinity": 1.65}, "gap": 3.4}, "HSE06": {"top": {"ionisation_energy": 5.25, "electron_affinity": 2.63}, "bottom": {"ionisation_energy": 5.25, "electron_affinity": 2.62}, "gap": 2.63}}, "the_crystal's_edges": {"r²SCAN+rVV10": {"top": {"ionisation_energy": 5.6, "electron_affinity": 3.41}, "bottom": {"ionisation_energy": 5.6, "electron_affinity": 3.41}, "gap": 2.19}, "one-shot HSE06": {"top": {"ionisation_energy": 6.18, "electron_affinity": 1.73}, "bottom": {"ionisation_energy": 6.18, "electron_affinity": 1.72}, "gap": 4.46}, "HSE06": {"top": {"ionisation_energy": 6.21, "electron_affinity": 2.7}, "bottom": {"ionisation_energy": 6.2, "electron_affinity": 2.7}, "gap": 3.51}}, "change_in_the_crystal's_ionisation_energy_from_the_bare_film_as_the_faces'_mean": {"r²SCAN+rVV10": -1.97, "one-shot HSE06": -1.95, "HSE06": -2.1, "methods_agree_on_the_sign": "yes"}}, "r²SCAN+rVV10_structure": {"about": "Coordinations are Hoppe's effective ones, with their weighted bond lengths. An anion's charge is Bader's, with its hydrogens'. A face's anions are those down to 1.2 Å under its outer layer of cations.", "space_group_within_0.05_A": "P2_12_12", "its_cut_leaves_two_like_faces": true, "the_crystal": {"coordination": 8.0, "bond_A": 2.35, "bader_charge_e": 2.38, "anions": ["8 O on 4 cations at 2.35 Å, -1.19 e"]}, "layers_of_cations_from_the_top": {"coordination": [4.8, 7.8, 8.0, 8.0, 7.8, 4.8], "bond_A": [2.2, 2.366, 2.349, 2.349, 2.366, 2.2], "bader_charge_e": [2.09, 2.3, 2.38, 2.38, 2.3, 2.09]}, "spacings_between_them_A": [2.556, 2.705, 2.712, 2.705, 2.556], "their_changes_from_the_crystal's_percent": [-5.8, -0.3, 0.0, -0.3, -5.8], "each_face's_anions_and_any_foreign_ones_inside": {"top": ["1 N on 4 cations at 2.30 Å, -1.38 e", "1 O on 2 cations at 2.18 Å, -1.20 e", "2 O on 4 cations at 2.36 Å, -1.23 e"], "bottom": ["1 N on 4 cations at 2.30 Å, -1.38 e", "1 O on 2 cations at 2.18 Å, -1.20 e", "2 O on 4 cations at 2.36 Å, -1.23 e"], "inside": ["2 N on 4 cations at 2.24 Å, -1.32 e"]}, "cell_A": [[5.427, 0.0, 0.0], [0.0, 5.427, 0.0], [0.0, 0.0, 29.9]], "fractional_positions": {"O": "0.7500 0.2527 0.7653; 0.2492 0.7530 0.6868; 0.2492 0.2530 0.6864; 0.2491 0.2530 0.5921; 0.2491 0.7530 0.5918; 0.7492 0.7530 0.5914; 0.7491 0.2529 0.5880; 0.2491 0.7529 0.5013; 0.2491 0.2528 0.5002; 0.7491 0.7528 0.4998; 0.7491 0.2529 0.4987; 0.2490 0.7528 0.4120; 0.2490 0.2528 0.4086; 0.7491 0.2528 0.4082; 0.7490 0.7529 0.4078; 0.7490 0.7528 0.3135; 0.7488 0.2528 0.3133; 0.2494 0.7532 0.2347", "Ce": "0.9724 0.4826 0.7213; 0.5262 0.0237 0.7213; 0.4991 0.5084 0.6358; 0.9992 0.9978 0.6358; 0.9983 0.5007 0.5454; 0.4999 0.0052 0.5454; 0.4983 0.5051 0.4546; 0.9999 0.0006 0.4546; 0.4991 0.0082 0.3642; 0.9989 0.4976 0.3642; 0.0258 0.9824 0.2787; 0.4721 0.5235 0.2787", "N": "0.7491 0.7532 0.6870; 0.7491 0.2533 0.6773; 0.2489 0.7531 0.3228; 0.2488 0.2531 0.3129"}}, "run_times": ["a crystal's r²SCAN+rVV10 relaxation in VASP, with steps from PET-MAD (12 atoms): 352 s on 16 vCPUs (AMD EPYC).", "a search of the faces with the learned potential PET-MAD, 5 runs (34 to 36 atoms): 132 to 826 s each on 16 vCPUs (AMD EPYC).", "a film's r²SCAN+rVV10 relaxation in VASP, with steps from PET-MAD, 7 runs (34 to 36 atoms): 1,110 to 2,367 s each on 16 vCPUs (AMD EPYC, Intel Xeon).", "relaxations with the learned potential PET-MAD, 2 runs (34 to 36 atoms): 28 to 37 s each on 8 vCPUs (AMD EPYC, Intel Xeon).", "a film's single points in VASP, in r²SCAN+rVV10, r²SCAN, PBEsol and the LDA, with Bader's charges by critic2, 2 runs (34 to 36 atoms): 908 to 1,294 s each on 16 vCPUs (AMD EPYC, Intel Xeon).", "a film's one-shot HSE06 single point in VASP, after one in r²SCAN+rVV10, 2 runs (34 to 36 atoms): 349 to 375 s each on 16 vCPUs (AMD EPYC, Intel Xeon).", "a film's HSE06 single point in VASP, after one in r²SCAN+rVV10, 2 runs (34 to 36 atoms): 1,778 to 1,993 s each on 32 vCPUs (AMD EPYC, Intel Xeon).", "a crystal's single points in VASP, in r²SCAN+rVV10, r²SCAN, PBEsol and the LDA, with Bader's charges by critic2 (12 atoms): 243 s on 8 vCPUs (AMD EPYC).", "a crystal's one-shot HSE06 single point in VASP, after one in r²SCAN+rVV10, 2 runs (12 atoms): 156 to 158 s each on 8 vCPUs (AMD EPYC).", "a crystal's HSE06 single point in VASP, after one in r²SCAN+rVV10 (12 atoms): 1,001 s on 16 vCPUs (AMD EPYC).", "a crystal's single points in VASP, in r²SCAN+rVV10, r²SCAN, PBEsol and the LDA, with Bader's charges by critic2 (12 atoms): 230 s on 16 vCPUs (AMD EPYC).", "a crystal's HSE06 single point in VASP, after one in r²SCAN+rVV10 (12 atoms): 1,043 s on 32 vCPUs (AMD EPYC).", "a molecule's r²SCAN+rVV10 relaxation in VASP, and its single points in the other functionals, 2 runs (3 to 4 atoms): 344 to 457 s each on 16 vCPUs (AMD EPYC, Intel Xeon)."]}